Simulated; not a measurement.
{"material": "amorphous Al₇₂Zr₂₈ oxide", "nominal_atomic_percent": {"Al": 27.27, "O": 62.12, "Zr": 10.61}, "how_its_cells_were_made": "The learned potential PET-MAD-S 1.6 cooled 6 melts of about 102 atoms (starting temperature 3500 to 4200 K) at 76 to 93 K/ps, with its pressure corrected to DFT's, to 45% of their starting temperature, and then to 300 K in a few ps. VASP, in r²SCAN+rVV10 without spin, then relaxed each glass's atoms and volume at 0 K. Springs kept the hot anions from pairing. So fast a quench leaves more disorder than a real glass has, and the composition may really crystallise or unmix.", "cell": "Number 4 of 6. One cell's values scatter about the glass's.", "atoms_in_the_cell": {"Al": 28, "O": 64, "Zr": 11}, "structure": {"method": "A learned potential's quench, last relaxed in r²SCAN+rVV10 by our DFT code.", "cubic_cell_side_angstrom": 10.54, "positions_angstrom": {"Al": [[6.85, 1.39, 0.52], [5.74, 6.75, 1.68], [0.19, 4.76, 10.03], [3.67, 8.98, 6.7], [1.2, 2.47, 0.17], [8.46, 8.29, 2.32], [3.46, 0.01, 4.52], [1.49, 7.69, 5.58], [5.0, 10.11, 9.32], [3.16, 5.25, 0.51], [2.52, 8.1, 2.41], [8.94, 8.41, 5.29], [5.0, 7.37, 4.38], [0.68, 4.67, 7.03], [8.68, 5.84, 0.78], [2.21, 5.44, 4.37], [6.13, 4.11, 1.8], [4.13, 2.23, 10.01], [2.77, 2.73, 5.81], [0.62, 6.45, 2.35], [5.27, 1.39, 6.99], [10.25, 8.92, 0.12], [1.94, 7.0, 8.67], [8.25, 3.34, 9.8], [6.27, 1.62, 3.51], [8.62, 0.27, 3.11], [6.65, 8.35, 6.98], [8.11, 5.81, 4.04]], "O": [[4.48, 7.96, 2.71], [7.23, 5.57, 1.72], [2.48, 1.64, 9.85], [2.29, 1.25, 4.96], [5.35, 5.52, 6.97], [8.85, 5.11, 9.72], [8.05, 9.27, 6.52], [8.34, 6.72, 5.62], [9.25, 6.83, 3.03], [10.32, 5.43, 1.12], [1.08, 8.31, 9.52], [9.23, 9.74, 1.64], [5.05, 1.65, 0.86], [10.37, 10.45, 3.93], [9.6, 1.14, 6.9], [8.15, 9.12, 3.86], [7.12, 7.1, 8.18], [1.03, 4.87, 3.2], [4.4, 0.09, 6.18], [4.72, 5.21, 1.58], [6.97, 0.65, 2.17], [5.26, 8.19, 5.93], [7.77, 1.35, 4.38], [2.46, 7.6, 7.1], [7.87, 1.57, 9.58], [4.34, 3.95, 9.93], [6.73, 8.3, 1.69], [2.77, 9.92, 2.72], [4.87, 1.25, 8.72], [0.59, 0.04, 0.09], [8.95, 9.39, 9.36], [3.82, 9.85, 0.2], [1.13, 5.83, 5.78], [0.77, 5.63, 8.55], [3.81, 9.2, 8.43], [2.38, 6.52, 1.52], [2.72, 9.08, 5.18], [10.16, 3.03, 10.04], [10.46, 2.39, 4.89], [1.38, 2.07, 1.89], [8.78, 4.17, 3.87], [7.02, 1.56, 6.91], [5.86, 3.32, 3.38], [0.06, 8.71, 5.8], [4.9, 0.52, 3.61], [7.24, 3.16, 0.8], [6.3, 6.22, 3.96], [3.11, 3.91, 4.58], [3.83, 6.17, 4.73], [6.31, 10.15, 0.04], [9.47, 4.2, 7.0], [1.8, 4.16, 0.14], [6.88, 4.15, 8.71], [1.69, 3.28, 7.01], [9.51, 1.61, 2.27], [6.37, 9.52, 8.31], [0.79, 8.41, 1.68], [5.82, 6.9, 10.37], [1.65, 7.23, 3.79], [4.53, 2.79, 6.25], [7.11, 4.16, 5.79], [3.32, 6.25, 9.49], [1.63, 10.52, 7.45], [8.88, 7.57, 0.5]], "Zr": [[5.19, 5.48, 8.94], [8.56, 2.67, 5.7], [7.26, 8.37, 10.01], [5.08, 4.52, 5.15], [7.8, 5.33, 7.31], [8.22, 0.26, 8.01], [10.42, 3.21, 3.09], [0.59, 0.37, 5.78], [5.02, 10.02, 1.79], [0.72, 0.12, 2.15], [2.1, 10.15, 9.29]]}}, "density": {"method": "The volume that VASP's r²SCAN+rVV10 gave after the learned potential's quench.", "known_error": "It was 4% from the measured density (root mean square) in 45 oxide glasses and dense films.", "g_per_cm3": 3.95}, "thermal_conductivity": {"method": "Calculated by the harmonic theory of Allen and Feldman, in r²SCAN+rVV10 without spin, by our plane-wave PAW DFT code. That relaxed the cell's atoms again at its volume, to 0.003 eV/Å, and found its force constants by perturbation theory, at 500 eV and Γ. They were interpolated to 4×4×4 wavevectors, with the long-ranged forces of the Born charges. A mode's diffusivity sums its couplings to the others by the heat flux, and we gave that sum's delta function a Gaussian's standard deviation of 1.4 meV, which is four spacings of the lower half of the modes. The modes have Bose–Einstein statistics, and the structure is frozen at every temperature. Anharmonicity, the long free paths of sound waves, any electrons' heat and a film's interfaces are left out.", "known_error": "It usually reads low, and it failed its check on films. For about 55 bulk oxide glasses at room temperature, it gave a median 0.8 of the measured value, and 0.65 to 1.1 for eight in ten. About a quarter of those were measured as diffusivities, which we multiplied by our own heat capacities. For 19 oxide and nitride films the median was 0.8 too, but that range was 0.5 to 1.6, and it predicted the changes between one laboratory's films no better than assuming none. In–Zn and In–Ga–Zn oxides read 0.45 to 0.75, and no oxide of Hf or Zr could be checked. Other temperatures are nearly unchecked, and the cold values can be much lower still, as Si₃N₄'s was at 100 K.", "at_300_k_w_per_m_k": 1.23, "along_x_y_and_z_at_300_k_w_per_m_k": [1.23, 1.25, 1.2], "by_temperature_w_per_m_k": {"100 K": 0.484, "150 K": 0.75, "200 K": 0.957, "250 K": 1.11, "300 K": 1.23, "400 K": 1.37, "500 K": 1.46, "600 K": 1.51}}, "dielectric_response": {"method": "Perturbation theory in r²SCAN+rVV10 by our DFT code, on a shifted 2×2×2 mesh, with the ions' part from the harmonic modes at Γ. One soft mode can dominate that part in a cell.", "known_error": "These weren't themselves checked against measurements. In 356 oxide cells both constants were a median 2% above those of a method in VASP, whose static constant erred by about 25% against measured oxides. That one was 1.6 to 1.8 times too high for five of nine films with much La or Zr, and only 0.4 to 0.6 of the four highest measured constants, those of Nb₂O₅, SrTa₂O₆, LaLuO₃ and a bismuth borate.", "electronic_dielectric_constant": 3.41, "static_dielectric_constant": 12.8, "mean_born_charges_e": {"Al": 2.87, "O": -2.08, "Zr": 4.8}}, "run_times": ["r²SCAN+rVV10 relaxation, perturbation theory with a field and Allen–Feldman sums in our DFT code (103 atoms): 399 s on 16 vCPUs (AMD EPYC)."]}